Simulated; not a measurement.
{"formula": "PtTeICl", "space_group": "P2_1/m", "property": "relaxed structure and formation energy", "method": {"name": "r²SCAN+rVV10", "program": "our DFT code", "known_error": "On layered crystals in our tests, it missed measured formation enthalpies by 0.08 eV per atom and volumes by 1.9% on average. Its competing phases and elements may have used any of our builds. Put on one zero, their energies agreed within 0.13 meV per atom in nine of ten, but about one magnetic run in fifty ended in another state."}, "notes": ["The values with spin–orbit coupling rest on a further run, with no atom moved. All the others leave it out. In our tests on six compounds, our DFT code and VASP differed by 0.01 eV per atom on average in the coupling's effect on the formation energy.", "The hull is built from a list of measured and predicted phases of these elements, in the same method. Most of those were relaxed by a learned potential and then loosely by DFT, which in a few left the potential's cell as it was.", "In our tests the cohesive energies of 22 transition metals missed by 0.4 eV per atom on average, and a compound carries its elements' errors in proportion.", "The formation energy is relative to fcc Pt, trigonal Te, solid I₂ and Cl₂ molecules.", "Our list of phases has no other structure of this formula, so none was compared."], "caution": "Some of these results are doubtful; see the notes after them.", "values": {"formation_energy_eV_per_atom": -0.472, "energy_above_hull_meV_per_atom": 1, "cohesive_energy_eV_per_atom": 3.32, "band_gap_eV": 0.37, "gap_is_direct": false, "least_direct_gap_eV": 0.85, "density_g_per_cm3": 7.76, "volume_Å3_per_atom": 25.95, "magnetic_order": "none", "formation_energy_with_spin_orbit_eV_per_atom": -0.443, "band_gap_with_spin_orbit_eV": 0.28, "least_direct_gap_with_spin_orbit_eV": 0.78, "dimensions_of_bonding": 2, "is_polar": false, "nearest_neighbours_Å": {"Pt–Te": 2.61, "Pt–I": 2.77, "Te–Cl": 2.92}, "neighbours": {"Pt": "3 Te (1 at 2.61 and 2 at 2.69 Å) and 3 I (1 at 2.77 and 2 at 2.81 Å) [PtTe₃I₃ octahedron, angles 84 to 99°]", "Te": "3 Pt (1 at 2.61 and 2 at 2.69 Å) and 2 Cl at 2.92 Å", "I": "3 Pt (1 at 2.77 and 2 at 2.81 Å)", "Cl": "2 Te at 2.92 Å (86° apart)"}, "shortest_distances_of_other_pairs_Å": {"Pt–Pt": 3.94}, "lowest_mixture_of_other_formulas": [{"formula": "PtTeI", "space_group": "P4_2/mmc", "share_of_atoms": 0.536, "formation_energy_eV_per_atom": -0.351, "structure_is_by_analogy": true}, {"formula": "TeCl4", "space_group": "C2/c", "share_of_atoms": 0.179, "formation_energy_eV_per_atom": -0.803, "structure_is_from": "the Materials Project"}, {"formula": "PtI2Cl2", "space_group": "Cmmm", "share_of_atoms": 0.179, "formation_energy_eV_per_atom": -0.451, "structure_is_by_analogy": true}, {"formula": "PtTeCl", "space_group": "P4_2/mmc", "share_of_atoms": 0.107, "formation_energy_eV_per_atom": -0.572, "structure_is_from": "OQMD"}], "energy_above_that_mixture_meV_per_atom": 1}, "structure": {"cell": {"a": 7, "b": 3.962, "c": 7.857, "beta": 107.7}, "sites": [["Pt", "2e", 0.2468, 0.25, 0.0097], ["Te", "2e", 0.9795, 0.25, 0.1804], ["I", "2e", 0.4938, 0.25, 0.793], ["Cl", "2e", 0.8086, 0.25, 0.5577]], "relaxed_in": "r²SCAN+rVV10", "before_relaxation": {"source": "a calculated one, made by putting other elements into a structure from the Materials Project or the Crystallography Open Database and relaxing it with the learned potential PET-OMat", "space_group": "P-1", "cell": {"a": 4.102, "b": 7.128, "c": 9.628, "alpha": 109.92, "beta": 93.88, "gamma": 94.42}, "sites": [["Pt", "2i", 0.2378, 0.261, 0.004], ["Te", "2i", 0.3194, 0.6454, 0.1538], ["I", "2i", 0.164, 0.8658, 0.8218], ["Cl", "2i", 0.2823, 0.3553, 0.6317]]}}, "notes_on_the_results": {"notes": ["DFT reaches this structure both by itself and after a learned potential has taken the relaxation's first steps. No distortion of lower symmetry was looked for, except any that an order of spins or orbitals brings, so the crystal may be unstable against one.", "With a gap as narrow as this crystal's, r²SCAN+rVV10 can put the wrong valley lowest, as it does in Ge.", "The crystal's relaxation began in space group P-1 with 8 atoms in the primitive cell, and ended within 0.03 Å of the higher symmetry of space group P2_1/m.", "Through its 3 Te and 3 I, Pt shares edges with 6 Pt. That count leaves out Cl.", "The strongest bonds, judged by their lengths, form layers, and the shortest contact between those is Te–Cl at 3.52 Å.", "No moments survive from a start with parallel spins.", "The band gap is indirect, from Γ to a point near k = (0, 0.45, 0). The least direct gap lies at a point near k = (0.2, 0.18, 0.31). Here k is in the reciprocal axes of the conventional cell.", "In r²SCAN+rVV10, a gap as narrow as this crystal's is often half the real one, or less."]}, "run_times": {"relaxation_and_ground_state": ["Our DFT code, r²SCAN+rVV10 single point, 3 runs (8 atoms): from 7 s (60 k-points) to 19 s (48 k-points, spin-polarised) on 4 vCPUs (Intel Xeon), summing to 43 s.", "Our DFT code, r²SCAN+rVV10 single point, 3 runs (8 atoms, 240 k-points): 9 to 19 s each on 16 vCPUs (Intel Xeon), summing to 42 s.", "Our DFT code, r²SCAN+rVV10 relaxation, 7 runs (8 atoms): from 6 s (96 k-points, 2 steps) to 80 s (96 k-points, 15 steps) on 16 vCPUs, summing to 3.6 min.", "Our DFT code, r²SCAN+rVV10 single point with band energies, 4 runs (8 atoms, 112 k-points): from 6 s (bands at 15 k-points) to 10 s (bands at 90 k-points) on 16 vCPUs, summing to 32 s.", "Our DFT code, r²SCAN+rVV10+SOC single point with band energies (8 atoms, 60 k-points, bands at 16 k-points): 7 s on 16 vCPUs (AMD EPYC).", "Together these used 83 vCPU-minutes."]}}